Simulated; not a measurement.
{"formula": "Cu2InAlSe4", "space_group": "I-4", "property": "self-trapping of a carrier as a small polaron", "of": {"carrier": "electron"}, "method": {"name": "r²SCAN supercell at one k-point, searched from several distortions in PBEsol, with the carrier's self-interaction avoided by taking its energy from an orbital of the distorted, neutral cell and its forces from a run with a twentieth of it, and corrected for the cell's size", "program": "VASP 6.6.1, with our DFT code for the permittivities, and pydefect 0.10.1 for the correction", "known_error": "In 34 cases in oxides and halides, of which only three were free holes, it agreed with measurement on whether a carrier traps itself."}, "notes": ["A starting distortion around a single atom was calculated for In, and for no other element.", "Only a few of the crystal's bonds and sites were distorted, so a trap elsewhere isn't ruled out.", "The remaining notes are on the crystal's structure and ground state.", "r²SCAN puts Cu's and Ag's filled d levels too high, so such a compound's gap is typically 0.6 to 1.1 eV too narrow, and can close."], "structure": {"cell": {"a": 5.697, "c": 11.364}, "sites": [["Cu", "2a", 0, 0, 0], ["Cu", "2c", 0, 0.5, 0.25], ["In", "2b", 0, 0, 0.5], ["Al", "2d", 0, 0.5, 0.75], ["Se", "8g", 0.2337, 0.2368, 0.8681]], "relaxed_in": "r²SCAN", "starting_structure": "a calculated one from the Materials Project"}, "values": {"trapping_energy_eV": 0.0}, "ground_state": {"method": "r²SCAN", "program": "our DFT code", "energy_above_hull_meV_per_atom": 4, "magnetic_order": "none"}, "notes_on_the_results": {"notes": ["The supercell has 48 atoms, and its images lie 10.7 Å apart. In that cell, at one mean-value k-point, away from Γ, VASP relaxed one starting distortion with PBEsol, in which it never bound the electron, and then that one with r²SCAN. In r²SCAN, at that k-point, the undistorted cell's lowest empty orbital is 57% on Se, 25% on In and 14% on Cu, counting only what lies within spheres about the atoms, which would miss much of it if it is s-like.", "No self-trapped electron was found. Held on a single In (one with 4 Se neighbours), it costs 0.76 eV more than a free electron at the conduction-band bottom, and is on the verge of spreading out. So the trapping energy is given as 0. A large polaron, wider than the cell, isn't ruled out."]}, "run_times": {"this_property": ["Our DFT code, r²SCAN single point (8 atoms, 4×4×4 k-mesh): 9 s on 4 vCPUs (Intel Xeon Platinum 8488C).", "Our DFT code, r²SCAN DFPT Γ-point phonons, permittivity and Born charges with their ground state (8 atoms, 200 k-points, further k-points of its own for the field's response): 2.2 min on 16 vCPUs (AMD EPYC).", "pydefect, finite-size charge corrections, 2 runs: 2 s each on 4 vCPUs (AMD EPYC)."]}}